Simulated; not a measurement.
{"formula": "ScMgGe", "space_group": "P-62m", "property": "relaxed structure and formation energy", "method": {"name": "r²SCAN", "program": "dft", "known_error": "On alloys and other crystals with few anions or none in our tests, it missed measured formation enthalpies by 0.05 eV per atom and volumes by 1.5% on average. Its competing phases and elements may have used any of our builds. Put on one zero, their energies agreed within 0.13 meV per atom in nine of ten, but about one magnetic run in fifty ended in another state."}, "notes": ["A learned potential took the relaxation's first steps, and DFT finished it. No distortion of lower symmetry was looked for, except any that an order of spins or orbitals brings, so the crystal may be unstable against one.", "The hull is built from a list of measured and predicted phases of these elements, in the same method. Most of those were relaxed by a learned potential and then loosely by DFT, which in a few left the potential's cell as it was.", "In our tests the cohesive energies of 22 transition metals missed by 0.4 eV per atom on average, and a compound carries its elements' errors in proportion.", "The states at the Fermi level are averaged over about 0.1 eV.", "A label such as Ge1 counts that element's sites, in the structure's order.", "The formation energy is relative to hcp Sc (ferromagnetic in r²SCAN, unlike the real metal; the moments lower that metal by about 40 meV per Sc atom), hcp Mg and diamond Ge.", "Our list of phases has no other structure of this formula, so none was compared.", "r²SCAN can give a metal moments that are too large, or that the real one lacks, and can choose the wrong order."], "structure": {"cell": {"a": 7.101, "c": 4.043}, "sites": [["Sc", "3f", 0.4034, 0, 0], ["Mg", "3g", 0.7452, 0, 0.5], ["Ge", "1a", 0, 0, 0], ["Ge", "2d", "1/3", "2/3", 0.5]], "relaxed_in": "r²SCAN", "before_relaxation": {"source": "a calculated one from the Alexandria database", "space_group": "P-62m", "cell": {"a": 7.129, "c": 4.05}, "sites": [["Sc", "3f", 0.4027, 0, 0], ["Mg", "3g", 0.7465, 0, 0.5], ["Ge", "1a", 0, 0, 0], ["Ge", "2d", "1/3", "2/3", 0.5]]}}, "values": {"formation_energy_eV_per_atom": -0.579, "energy_above_hull_meV_per_atom": 62, "cohesive_energy_eV_per_atom": 3.79, "band_gap_eV": 0.0, "states_at_fermi_level_per_eV_per_atom": 0.34, "unenhanced_sommerfeld_coefficient_mJ_per_K2_per_mol_of_atoms": 0.8, "density_g_per_cm3": 4.0, "volume_Å3_per_atom": 19.62, "magnetic_order": "ferromagnetic", "kind_of_order_is_decided_in_this_method": true, "net_moment_μB_per_formula_unit": 0.95, "dimensions_of_bonding": 3, "is_polar": false, "nearest_neighbours_Å": {"Mg–Ge": 2.69, "Sc–Ge": 2.86}, "neighbours": {"Sc": "5 Ge (1 at 2.86 and 4 at 2.96 Å) and 6 Mg (2 at 3.16 and 4 at 3.22 Å)", "Mg": "4 Ge (2 at 2.69 and 2 at 2.71 Å), 2 Mg at 3.13 Å and 6 Sc (2 at 3.16 and 4 at 3.22 Å)", "Ge1": "6 Mg at 2.71 Å and 3 Sc at 2.86 Å", "Ge2": "3 Mg at 2.69 Å and 6 Sc at 2.96 Å"}, "shortest_distances_of_other_pairs_Å": {"Sc–Sc": 3.74}, "lowest_mixture_of_other_formulas": [{"formula": "Sc2MgGe2", "space_group": "P4/mbm", "share_of_atoms": 0.833, "formation_energy_eV_per_atom": -0.77, "structure_is_by_analogy": true}, {"formula": "Mg", "share_of_atoms": 0.167}], "energy_above_that_mixture_meV_per_atom": 62}, "run_times": {"relaxation_and_ground_state": ["The learned potential PET-MAD, first guess at the structure, which DFT may not use (9 atoms): 10 s on 4 vCPUs (AMD EPYC).", "r²SCAN single point, 10 runs: from 12 s (9 atoms, 225 k-points, light settings) to 62 s (9 atoms, 588 k-points, spin-polarised) on 4 vCPUs (Intel Xeon), summing to 5.4 min.", "r²SCAN single point, 9 runs (spin-polarised): from 20 s (36 atoms, 75 k-points, light settings) to 2.2 min (36 atoms, 147 k-points) on 16 vCPUs (Intel Xeon), summing to 7.7 min.", "r²SCAN relaxation, 3 runs (spin-polarised, 4 steps): from 19 s (9 atoms, 243 k-points) to 57 s (18 atoms, 294 k-points) on 16 vCPUs (Intel Xeon), summing to 2.1 min.", "r²SCAN single point with band energies (9 atoms, 588 k-points, bands at 134 k-points, spin-polarised): 53 s on 16 vCPUs (Intel Xeon).", "r²SCAN single point with band energies (9 atoms, 588 k-points, bands at 3 k-points, spin-polarised): 53 s on 4 vCPUs (Intel Xeon).", "Together these used 3.3 vCPU-hours."]}}